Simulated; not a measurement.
{"material": "SrZrO₃/PbZrO₃ on PbZrO₃(001)", "family": "junctions of perovskite oxides", "design": {"substrate": "PbZrO3", "face": "001", "first": "SrZrO3", "second": "PbZrO3"}, "junction": "SrZrO₃/PbZrO₃ on PbZrO₃(001)", "structure": "perovskite", "substrate": "PbZrO₃", "face": "(001)", "method": {"program": "dft", "version": "0.2.0 for most permittivities and relaxations of superlattices", "settings": "PAW at 520 eV. Each layer is relaxed in r²SCAN as a strained bulk crystal. Its band edges are those of a dielectric-dependent hybrid, which is PBE0 with its share of exact exchange set once to the inverse of the layer's electronic permittivity in r²SCAN. r²SCAN adds the shifts from a finer k-mesh and from spin–orbit coupling. The potentials at the atoms of an r²SCAN superlattice line up the two layers, whose middles are held while the interfaces relax, and the barriers are the mean of its two interfaces'."}, "check_against_measurements": {"summary": "The barrier for holes was compared with five measured junctions (Schafranek et al., 2011; Treske et al., 2015; Baniecki et al., 2017; Kim et al., 2019; Hoffmann et al., 2026), which are too few for a verdict. Two of the five are photoemission values that their authors think 0.3 and 0.4 eV too small, and two more junctions were left out since laboratories disagree. Its mean error was 0.58 eV in a value, more than the measured values' mean size of 0.34 eV, and 0.43 eV in a change between two junctions, which beats predicting no change (0.73 eV) only through one of the five. Two barriers calculated as 1.1 eV were measured as 0.16 and 0.30 eV, and one calculated as −0.54 eV as 0.15 eV. HSE06, which hadn't been chosen beforehand, did better on the same five, with 0.37 eV in a value and 0.16 eV in a change. The barrier for electrons did worse than predicting no change, with a mean error of 1.2 eV on six junctions, whose values were derived from valence offsets and gaps, or from tunnelling fits that their authors call underestimates (Kim et al., 2017 and 2019; Cho et al., 2021). Alloys and the gaps are unchecked.", "properties": {"barrier for holes": {"bar": "missed, with too few cases, an error in a change of 0.43 eV, against a bar of 0.35 and 0.73 for predicting no change, and an error in a value of 0.58 eV, against a bar of 0.17", "least_change_taken_as_resolved": "0.75 eV"}}, "failed": {"barrier for electrons": "an error in a change of 0.83 eV, against a bar of 0.13 and 0.27 for predicting no change"}}, "warnings": "An alloy is one small ordered cell, the interfaces are undoped, and the atoms don't vibrate. Whether a layer could be grown, or would relax its strain, separate or take another structure, is untested. Each bulk layer keeps a centre of inversion, so a ferroelectric is calculated unpolarised. The superlattice's free planes can polarise. In five junctions with a titanate, barring their moves in the plane changed the r²SCAN line-up by up to 0.05 eV. Relaxed in the DFT code's r²SCAN, eleven alloys' lattice constants lay from 0.1% below to 0.8% above the interpolated ones, so an alloy's strains can be out by that much. Two B cations in equal amounts are in rock-salt order, whose gap may be far from a random alloy's. The layers share an AO plane at one interface and a BO₂ plane at the other, and the barriers are the mean of the two. Those planes leave no charge even where the cations' valences differ, so any electron gas is left out.", "definitions": "The barrier for electrons is the second layer's conduction edge less the first's, and that for holes is the first's valence edge less the second's. Of the four methods, the last is the result, and the only one that the check against measurements speaks of. The substrate only sets the lattice in the plane. Strain is positive under tension, against a lattice that in an alloy is interpolated linearly between calculated ones.", "barriers_from_the_first_layer_into_the_second_eV": {"r²SCAN": {"electrons": -0.478, "holes": -0.675}, "HSE06": {"electrons": -0.625, "holes": -0.962}, "dielectric-dependent hybrid": {"electrons": -0.823, "holes": -1.273}, "that hybrid with spin–orbit coupling": {"electrons": -1.155, "holes": -1.264}}, "calculated_alignment": "straddling (type I)", "layers": [{"material": "SrZrO₃", "is_an_ordered_model_of_an_alloy": false, "strains_along_the_cell_vectors_in_the_plane_percent": [0.58, 0.58], "principal_strains_in_the_plane_percent": [0.58, 0.58], "strain_along_the_growth_percent": -0.48, "mean_bonds_A": {"Zr–O": 2.105}, "mean_B_O_B_angles_degrees": {"in the plane": 156.9, "across the plane": 154.8}, "electronic_permittivity_r2scan": 4.25, "share_of_exact_exchange": 0.236, "orbitals_of_the_edges_r2scan": {"valence": {"O 2p": 0.988}, "conduction": {"O 2p": 0.022, "Zr 4d": 0.977}}, "gap_eV": {"r²SCAN": 4.273, "HSE06": 5.292, "dielectric-dependent hybrid": 5.922, "that hybrid with spin–orbit coupling": 5.914}, "structure_before_relaxing_A": {"symbols": ["O", "O", "O", "O", "O", "O", "O", "O", "O", "O", "O", "O", "Zr", "Zr", "Zr", "Zr", "Sr", "Sr", "Sr", "Sr"], "cell": [[5.846, 0.0, 0.0], [0.0, 5.846, 0.0], [0.0, 0.0, 8.191282]], "positions": [[1.31535, 1.60765, -0.204767], [4.23835, 1.31535, 0.204767], [1.60765, 4.53065, -0.204767], [4.53065, 4.23835, 0.204767], [0.292321, 0.0, 2.047821], [2.630679, 2.923, 2.047821], [1.31535, 1.60765, 4.300408], [4.23835, 1.31535, 3.890874], [1.60765, 4.53065, 4.300408], [4.53065, 4.23835, 3.890874], [-0.292321, 0.0, 6.143462], [3.215321, 2.923, 6.143462], [0.0, 0.0, 0.0], [2.923, 2.923, 0.0], [0.0, 0.0, 4.095641], [2.923, 2.923, 4.095641], [2.923, 0.0, 2.047821], [0.0, 2.923, 2.047821], [2.923, 0.0, 6.143462], [0.0, 2.923, 6.143462]]}, "structure_after_relaxing_A": {"symbols": ["O", "O", "O", "O", "O", "O", "O", "O", "O", "O", "O", "O", "Zr", "Zr", "Zr", "Zr", "Sr", "Sr", "Sr", "Sr"], "cell": [[5.846, 0.0, 0.0], [0.0, 5.846, 0.0], [0.0, 0.0, 8.180511]], "positions": [[1.272428, 1.651996, 7.85497], [4.195428, 1.271004, 0.32554], [1.650572, 4.574996, 7.85497], [4.573572, 4.194004, 0.32554], [0.444093, 0.106226, 2.045128], [2.478907, 3.029226, 2.045128], [1.272428, 1.651996, 4.415796], [4.195428, 1.271004, 3.764715], [1.650572, 4.574996, 4.415796], [4.573572, 4.194004, 3.764715], [5.401907, -0.106226, 6.135383], [3.367093, 2.816774, 6.135383], [0.0, 0.0, -0.0], [2.923, 2.923, -0.0], [0.0, 0.0, 4.090255], [2.923, 2.923, 4.090255], [2.959892, -0.166608, 2.045128], [-0.036892, 2.756392, 2.045128], [2.886108, 0.166608, 6.135383], [0.036892, 3.089608, 6.135383]]}}, {"material": "PbZrO₃", "is_an_ordered_model_of_an_alloy": false, "strains_along_the_cell_vectors_in_the_plane_percent": [0.0, 0.0], "principal_strains_in_the_plane_percent": [0.0, 0.0], "strain_along_the_growth_percent": -0.1, "mean_bonds_A": {"Zr–O": 2.107}, "mean_B_O_B_angles_degrees": {"in the plane": 157.4, "across the plane": 157.4}, "electronic_permittivity_r2scan": 5.93, "share_of_exact_exchange": 0.169, "orbitals_of_the_edges_r2scan": {"valence": {"O 2p": 0.764, "Pb 6s": 0.226, "Pb 6p": 0.005}, "conduction": {"O 2s": 0.13, "O 2p": 0.056, "Zr 4s": 0.01, "Zr 5s": 0.012, "Zr 4d": 0.181, "Pb 6p": 0.611}}, "gap_eV": {"r²SCAN": 3.12, "HSE06": 3.706, "dielectric-dependent hybrid": 3.826, "that hybrid with spin–orbit coupling": 3.495}, "structure_before_relaxing_A": {"symbols": ["O", "O", "O", "O", "O", "O", "O", "O", "O", "O", "O", "O", "Zr", "Zr", "Zr", "Zr", "Pb", "Pb", "Pb", "Pb"], "cell": [[5.846, 0.0, 0.0], [0.0, 5.846, 0.0], [0.0, 0.0, 8.267]], "positions": [[1.31535, 1.60765, -0.206687], [4.23835, 1.31535, 0.206687], [1.60765, 4.53065, -0.206687], [4.53065, 4.23835, 0.206687], [0.292283, 0.0, 2.06675], [2.630717, 2.923, 2.06675], [1.31535, 1.60765, 4.340187], [4.23835, 1.31535, 3.926813], [1.60765, 4.53065, 4.340187], [4.53065, 4.23835, 3.926813], [-0.292283, 0.0, 6.20025], [3.215283, 2.923, 6.20025], [0.0, 0.0, 0.0], [2.923, 2.923, 0.0], [0.0, 0.0, 4.1335], [2.923, 2.923, 4.1335], [2.923, 0.0, 2.06675], [0.0, 2.923, 2.06675], [2.923, 0.0, 6.20025], [0.0, 2.923, 6.20025]]}, "structure_after_relaxing_A": {"symbols": ["O", "O", "O", "O", "O", "O", "O", "O", "O", "O", "O", "O", "Zr", "Zr", "Zr", "Zr", "Pb", "Pb", "Pb", "Pb"], "cell": [[5.846, 0.0, 0.0], [0.0, 5.846, 0.0], [0.0, 0.0, 8.258414]], "positions": [[1.268742, 1.652184, 7.945999], [4.191742, 1.270816, 0.312415], [1.654258, 4.575184, 7.945999], [4.577258, 4.193816, 0.312415], [0.409885, 0.046191, 2.064603], [2.513115, 2.969191, 2.064603], [1.268742, 1.652184, 4.441622], [4.191742, 1.270816, 3.816792], [1.654258, 4.575184, 4.441622], [4.577258, 4.193816, 3.816792], [5.436115, -0.046191, 6.19381], [3.332885, 2.876809, 6.19381], [0.0, -0.0, 0.0], [2.923, 2.923, 0.0], [0.0, -0.0, 4.129207], [2.923, 2.923, 4.129207], [2.966443, -0.073087, 2.064603], [-0.043443, 2.849913, 2.064603], [2.879557, 0.073087, 6.19381], [0.043443, 2.996087, 6.19381]]}}], "superlattice": {"thicknesses_A": {"PbZrO₃": 22.7, "SrZrO₃": 26.6}, "atoms_held": [1, 3, 6, 8, 11, 14, 17, 20, 23, 26, 29, 31, 34, 36, 39, 42, 45, 48, 51, 53, 56, 59, 63, 66, 70, 73, 76, 79, 82, 85, 89, 92, 95, 98, 102, 105, 108, 111, 115, 118], "structure_before_relaxing_A": {"symbols": ["O", "O", "O", "O", "O", "O", "O", "O", "O", "O", "O", "O", "O", "O", "O", "O", "O", "O", "O", "O", "O", "O", "O", "O", "O", "O", "O", "O", "O", "O", "O", "O", "O", "Zr", "Zr", "Zr", "Zr", "Zr", "Zr", "Zr", "Zr", "Zr", "Zr", "Zr", "Pb", "Pb", "Pb", "Pb", "Pb", "Pb", "Pb", "Pb", "Pb", "Pb", "Pb", "O", "O", "O", "O", "O", "O", "O", "O", "O", "O", "O", "O", "O", "O", "O", "O", "O", "O", "O", "O", "O", "O", "O", "O", "O", "O", "O", "O", "O", "O", "O", "O", "O", "O", "O", "O", "O", "O", "O", "Zr", "Zr", "Zr", "Zr", "Zr", "Zr", "Zr", "Zr", "Zr", "Zr", "Zr", "Zr", "Zr", "Sr", "Sr", "Sr", "Sr", "Sr", "Sr", "Sr", "Sr", "Sr", "Sr", "Sr", "Sr", "Sr"], "cell": [[5.846, 0.0, 0.0], [0.0, 5.846, 0.0], [0.0, 0.0, 49.297299]], "positions": [[1.268742, 1.652184, 48.984884], [1.268742, 1.652184, 7.945999], [1.268742, 1.652184, 16.204413], [4.191742, 1.270816, 8.570829], [4.191742, 1.270816, 16.829243], [1.654258, 4.575184, 48.984884], [1.654258, 4.575184, 7.945999], [1.654258, 4.575184, 16.204413], [4.577258, 4.193816, 8.570829], [4.577258, 4.193816, 16.829243], [0.409885, 0.046191, 2.064603], [0.409885, 0.046191, 10.323017], [0.409885, 0.046191, 18.581431], [2.513115, 2.969191, 2.064603], [2.513115, 2.969191, 10.323017], [2.513115, 2.969191, 18.581431], [1.268742, 1.652184, 4.441622], [1.268742, 1.652184, 12.700036], [1.268742, 1.652184, 20.95845], [4.191742, 1.270816, 3.816792], [4.191742, 1.270816, 12.075206], [4.191742, 1.270816, 20.33362], [1.654258, 4.575184, 4.441622], [1.654258, 4.575184, 12.700036], [1.654258, 4.575184, 20.95845], [4.577258, 4.193816, 3.816792], [4.577258, 4.193816, 12.075206], [4.577258, 4.193816, 20.33362], [5.436115, 5.799809, 6.19381], [5.436115, 5.799809, 14.452224], [3.332885, 2.876809, 6.19381], [3.332885, 2.876809, 14.452224], [3.332885, 2.876809, 22.710638], [-0.0, -0.0, 0.0], [-0.0, -0.0, 8.258414], [-0.0, -0.0, 16.516828], [2.923, 2.923, 8.258414], [2.923, 2.923, 16.516828], [-0.0, -0.0, 4.129207], [-0.0, -0.0, 12.387621], [-0.0, -0.0, 20.646035], [2.923, 2.923, 4.129207], [2.923, 2.923, 12.387621], [2.923, 2.923, 20.646035], [2.966443, 5.772913, 2.064603], [2.966443, 5.772913, 10.323017], [2.966443, 5.772913, 18.581431], [5.802557, 2.849913, 2.064603], [5.802557, 2.849913, 10.323017], [5.802557, 2.849913, 18.581431], [2.879557, 0.073087, 6.19381], [2.879557, 0.073087, 14.452224], [0.043443, 2.996087, 6.19381], [0.043443, 2.996087, 14.452224], [0.043443, 2.996087, 22.710638], [1.272428, 1.651996, 24.430225], [1.272428, 1.651996, 32.610736], [1.272428, 1.651996, 40.791247], [4.195428, 1.271004, 25.081306], [4.195428, 1.271004, 33.261817], [4.195428, 1.271004, 41.442328], [4.195428, 1.271004, 0.32554], [1.650572, 4.574996, 24.430225], [1.650572, 4.574996, 32.610736], [1.650572, 4.574996, 40.791247], [4.573572, 4.194004, 25.081306], [4.573572, 4.194004, 33.261817], [4.573572, 4.194004, 41.442328], [4.573572, 4.194004, 0.32554], [0.444093, 0.106226, 26.800894], [0.444093, 0.106226, 34.981405], [0.444093, 0.106226, 43.161916], [2.478907, 3.029226, 26.800894], [2.478907, 3.029226, 34.981405], [2.478907, 3.029226, 43.161916], [1.272428, 1.651996, 29.171562], [1.272428, 1.651996, 37.352073], [1.272428, 1.651996, 45.532584], [4.195428, 1.271004, 28.520481], [4.195428, 1.271004, 36.700992], [4.195428, 1.271004, 44.881503], [1.650572, 4.574996, 29.171562], [1.650572, 4.574996, 37.352073], [1.650572, 4.574996, 45.532584], [4.573572, 4.194004, 28.520481], [4.573572, 4.194004, 36.700992], [4.573572, 4.194004, 44.881503], [5.401907, 5.739774, 22.710638], [5.401907, 5.739774, 30.891149], [5.401907, 5.739774, 39.07166], [5.401907, 5.739774, 47.252171], [3.367093, 2.816774, 30.891149], [3.367093, 2.816774, 39.07166], [3.367093, 2.816774, 47.252171], [-0.0, -0.0, 24.755766], [-0.0, -0.0, 32.936277], [-0.0, -0.0, 41.116788], [2.923, 2.923, 24.755766], [2.923, 2.923, 32.936277], [2.923, 2.923, 41.116788], [2.923, 2.923, 0.0], [-0.0, -0.0, 28.846021], [-0.0, -0.0, 37.026532], [-0.0, -0.0, 45.207043], [2.923, 2.923, 28.846021], [2.923, 2.923, 37.026532], [2.923, 2.923, 45.207043], [2.959892, 5.679392, 26.800894], [2.959892, 5.679392, 34.981405], [2.959892, 5.679392, 43.161916], [5.809108, 2.756392, 26.800894], [5.809108, 2.756392, 34.981405], [5.809108, 2.756392, 43.161916], [2.886108, 0.166608, 22.710638], [2.886108, 0.166608, 30.891149], [2.886108, 0.166608, 39.07166], [2.886108, 0.166608, 47.252171], [0.036892, 3.089608, 30.891149], [0.036892, 3.089608, 39.07166], [0.036892, 3.089608, 47.252171]]}, "structure_after_relaxing_A": {"symbols": ["O", "O", "O", "O", "O", "O", "O", "O", "O", "O", "O", "O", "O", "O", "O", "O", "O", "O", "O", "O", "O", "O", "O", "O", "O", "O", "O", "O", "O", "O", "O", "O", "O", "Zr", "Zr", "Zr", "Zr", "Zr", "Zr", "Zr", "Zr", "Zr", "Zr", "Zr", "Pb", "Pb", "Pb", "Pb", "Pb", "Pb", "Pb", "Pb", "Pb", "Pb", "Pb", "O", "O", "O", "O", "O", "O", "O", "O", "O", "O", "O", "O", "O", "O", "O", "O", "O", "O", "O", "O", "O", "O", "O", "O", "O", "O", "O", "O", "O", "O", "O", "O", "O", "O", "O", "O", "O", "O", "O", "Zr", "Zr", "Zr", "Zr", "Zr", "Zr", "Zr", "Zr", "Zr", "Zr", "Zr", "Zr", "Zr", "Sr", "Sr", "Sr", "Sr", "Sr", "Sr", "Sr", "Sr", "Sr", "Sr", "Sr", "Sr", "Sr"], "cell": [[5.846, 0.0, 0.0], [0.0, 5.846, 0.0], [0.0, 0.0, 49.297299]], "positions": [[1.313757, 1.594581, 48.92115], [1.268742, 1.652184, 7.945999], [1.266615, 1.654049, 16.197579], [4.191742, 1.270816, 8.570829], [4.201948, 1.279265, 16.810954], [1.609517, 4.517528, 48.92078], [1.654258, 4.575184, 7.945999], [1.646293, 4.567895, 16.220752], [4.577258, 4.193816, 8.570829], [4.582102, 4.191466, 16.808953], [0.290841, -0.178232, 2.05704], [0.409885, 0.046191, 10.323017], [0.371056, 0.170397, 18.585565], [2.632736, 2.745229, 2.057144], [2.513115, 2.969191, 10.323017], [2.514383, 2.782937, 18.57912], [1.345722, 1.563171, 4.446035], [1.268742, 1.652184, 12.700036], [1.30367, 1.626196, 20.97569], [4.191848, 1.248664, 3.881924], [4.191742, 1.270816, 12.075206], [4.194769, 1.27252, 20.366494], [1.578084, 4.486592, 4.446602], [1.654258, 4.575184, 12.700036], [1.675452, 4.594999, 20.944423], [4.577739, 4.171377, 3.881829], [4.577258, 4.193816, 12.075206], [4.569348, 4.209501, 20.382104], [5.431698, 5.726795, 6.197225], [5.436115, 5.799809, 14.452224], [3.338098, 2.804073, 6.197324], [3.332885, 2.876809, 14.452224], [3.293835, 2.793513, 22.69997], [0.011461, 0.057648, -0.034693], [0.0, 0.0, 8.258414], [-0.00016, -0.016284, 16.508548], [2.923, 2.923, 8.258414], [2.934365, 2.952284, 16.512185], [0.002296, 0.055587, 4.145196], [0.0, 0.0, 12.387621], [0.014134, -0.051571, 20.652462], [2.920679, 2.978716, 4.145252], [2.923, 2.923, 12.387621], [2.928273, 2.969989, 20.647343], [2.987434, 6.125142, 2.056745], [2.966443, 5.772913, 10.323017], [2.981223, 5.978396, 18.603343], [5.781162, 3.201797, 2.05649], [5.802557, 2.849913, 10.323017], [5.845352, 2.729495, 18.568554], [2.888064, 0.186386, 6.187567], [2.879557, 0.073087, 14.452224], [0.034006, 3.109412, 6.187868], [0.043443, 2.996087, 14.452224], [0.044006, 2.745565, 22.704968], [1.286082, 1.663674, 24.483088], [1.272428, 1.651996, 32.610736], [1.273218, 1.652137, 40.787158], [4.222005, 1.306336, 25.094635], [4.195428, 1.271004, 33.261817], [4.196335, 1.272861, 41.439374], [4.154753, 1.209437, 0.200121], [1.713934, 4.640698, 24.489632], [1.650572, 4.574996, 32.610736], [1.649806, 4.575095, 40.787056], [4.559113, 4.234126, 25.117047], [4.573572, 4.194004, 33.261817], [4.572716, 4.195885, 41.439382], [4.614639, 4.13225, 0.199717], [0.440619, 0.121571, 26.802874], [0.444093, 0.106226, 34.981405], [0.445685, 0.107162, 43.154183], [2.480453, 3.024232, 26.806742], [2.478907, 3.029226, 34.981405], [2.477402, 3.030298, 43.154218], [1.275149, 1.651354, 29.173355], [1.272428, 1.651996, 37.352073], [1.26701, 1.659273, 45.515663], [4.198723, 1.273043, 28.529584], [4.195428, 1.271004, 36.700992], [4.19266, 1.269847, 44.875784], [1.652818, 4.57709, 29.173989], [1.650572, 4.574996, 37.352073], [1.656085, 4.582238, 45.515637], [4.578686, 4.19227, 28.522831], [4.573572, 4.194004, 36.700992], [4.576418, 4.192845, 44.876028], [5.441417, 6.004199, 22.706573], [5.401959, 5.739874, 30.892727], [5.401907, 5.739774, 39.07166], [5.411431, 5.733187, 47.23824], [3.367746, 2.818332, 30.893659], [3.367093, 2.816774, 39.07166], [3.357919, 2.809839, 47.238299], [0.011876, -0.050816, 24.7681], [0.0, 0.0, 32.936277], [-0.000211, 0.001054, 41.111697], [2.937153, 2.932357, 24.770106], [2.923, 2.923, 32.936277], [2.923293, 2.924059, 41.11169], [2.911467, 2.980708, -0.034727], [-3.1e-05, -0.002989, 28.850107], [0.0, 0.0, 37.026532], [0.00369, 0.004474, 45.193493], [2.924962, 2.925945, 28.8485], [2.923, 2.923, 37.026532], [2.91929, 2.927446, 45.19354], [2.958567, 5.695638, 26.79749], [2.959892, 5.679392, 34.981405], [2.959907, 5.681348, 43.156213], [5.811413, 2.731368, 26.804627], [5.809108, 2.756392, 34.981405], [5.809274, 2.758391, 43.156195], [2.903231, 0.168633, 22.700226], [2.886378, 0.168457, 30.890893], [2.886108, 0.166608, 39.07166], [2.896644, 0.184928, 47.239523], [0.036892, 3.087157, 30.890285], [0.036892, 3.089608, 39.07166], [0.026169, 3.108067, 47.239735]]}}, "run_times": ["r²SCAN relaxation of a strained layer in the DFT code, 4 runs (20 atoms): 27 to 74 s each on 16 vCPUs (AMD EPYC, Intel Xeon).", "r²SCAN bands and permittivity of a strained layer in the DFT code, 2 runs (20 atoms): 106 to 147 s each on 16 vCPUs (Intel Xeon).", "r²SCAN, HSE06, dielectric-dependent hybrid and spin–orbit levels of a strained layer in the DFT code, 2 runs (20 atoms): 105 to 106 s each on 16 vCPUs (AMD EPYC).", "r²SCAN relaxation of the superlattice (120 atoms): 228 s on 16 vCPUs (AMD EPYC)."]}